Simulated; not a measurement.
{"step": "IrCp(CO)* → Ir(CO)* + (Cp)*", "abbreviations": {"Cp": "cyclopentadienyl, C5H5"}, "face": "IrAl(110)", "about": "Part of a network of reactions for the thermal atomic layer deposition of IrAl on itself. The slab was cut from the crystal at rev-vdW-DF2's lattice (a = 3.006 Å), and is 6.5 Å thick, with its lowest 50% of atoms held and Al and Ir outermost. In rev-vdW-DF2 it had the lowest surface energy, by only 1 to 3%, of 8 endings of 5 low-index faces that aren't polar, each in its smallest cell, at chemical potentials midway between those of the film's equilibria with its two neighbouring solids. In rev-vdW-DF2's tests of this slab with Cl, CO and an adatom, a finer k-mesh than the energies' moved an energy of adsorption by up to 0.04 eV (2.2%), a wider cell (where the site was the same) by 0.02 eV (1.0%), and more held layers by 0.08 eV (4.1%), where the percentages are of those energies' mean size.", "method": "Plane-wave PAW DFT in our DFT code. rev-vdW-DF2 made the structures and vibrations, from starts that learned potentials proposed, and r²SCAN+rVV10, optB88-vdW and RPBE are single points on those structures. optB88-vdW is close kin to rev-vdW-DF2, so their agreement shows little, and RPBE has no dispersion, so it binds large fragments too weakly. A star marks what is adsorbed. Each fragment is alone in its cell on a clean face, where a film that grows is crowded and rough. Energies are electronic, with no zero-point energy unless they say so. The slab is Al32Ir32, with its lowest 32 atoms held, in a cell of 1.02 nm² by 25 Å, with a dipole correction. Its k-mesh is 2×2 shifted for structures and 3×3 for energies, which are extrapolated from a Gaussian smearing of 0.2 eV. Each energy had a search for lower electronic states. rev-vdW-DF2's also tested for a magnet, and the other methods have spin only where it found one. Wavenumbers are with the slab held still, so by the reduced mass the stretch of a bond to one of its atoms is too low, by up to about half where that atom is much the lighter. Reactants and products are each at their lowest found, and apart, from runs that aren't among those timed here. Atoms count as bonded within 1.22 times the sum of their covalent radii plus 0.1 Å, and hollows of different stacking aren't told apart.", "search": "The learned potential PET-MAD began 64 scans, and refined the lowest, which it also tried at 24 other places. Another learned potential climbed from 32 copies of the lowest tops. DFT tried 3 of the lowest paths, and a lower one may exist. Moves between sites and conformers are taken to be faster than the step. One calculator jumped between all these structures, which is the likely cause of any warning on its trajectory's energy.", "known_errors": ["Against 15 barriers of small molecules on Ru, Rh, Ir and NiAl, derived from measurements (three are those of functionals that match molecular beams, one of them RPBE), the mean absolute error was 0.41 eV (46% of the mean size) in rev-vdW-DF2, 0.50 (55%) in r²SCAN+rVV10, 0.35 (39%) in optB88-vdW and 0.16 (18%) in RPBE. On average rev-vdW-DF2 put the 7 from the gas 0.56 eV (77%) too low, the 5 splittings on the surface 0.29 eV (31%) too low and the 3 recombinations 0.28 eV (22%) too high. In rev-vdW-DF2, 29 differences between them of over 0.2 eV (0.87 on average) were 58% off, and 86% had the right sign. So rev-vdW-DF2 missed our pass mark (0.2 eV and 25%, with differences under 50% off and 85% right in sign). RPBE met it. Trends between faces are barely tested. No measured case had a halogen, a precursor or a large ligand, or was on Mo or a silicide.", "In all 26 whole reactions that were checked against tabulated enthalpies (of metal halides, carbonyls and RuO₄), all four methods put the way from the gaseous precursor to the film too far uphill, by a mean 1.6 to 1.9 eV a molecule (47% to 57% of the mean size). Their spread doesn't show this error, and how it's shared among the steps is unknown.", "A random 162 steps were searched again on PET-MAD alone, about three times as hard and from another seed. In rev-vdW-DF2 its top was over 0.1 eV lower (about 14% of a typical barrier) in 24, and that much higher in 11. Only 10 of the lower ones were converged saddles that lead to the products, and those were at most 0.5 eV lower.", "As a test of the program alone, VASP made r²SCAN+rVV10 single points on the same structures for 1099 steps of smaller fragments without spin. Its barriers differed from our DFT code's by a mean 0.004 eV (0.6% of their mean size), and by at most 0.03."], "outcome": "The top is a saddle that was converged on DFT's forces, with a negative curvature along its mode. DFT relaxations from its two sides gave the structures before and after it. Those could stop at 0.05 eV/Å, so either may be a shelf and no true minimum.", "top_above_the_reactants_eV": {"rev-vdW-DF2": 1.0, "r²SCAN+rVV10": 1.09, "optB88-vdW": 0.9, "RPBE": 1.2, "range": "0.30 eV, 29% of their mean size (0.19 eV without RPBE)"}, "reaction_energy_eV": {"rev-vdW-DF2": 0.52, "r²SCAN+rVV10": 0.61, "optB88-vdW": 0.51, "RPBE": 0.67, "range": "0.16 eV, 28% of their mean size (0.10 eV without RPBE)", "signs": "agree"}, "rates": {"about": "By transition-state theory, at kT/h over the highest in free energy of the top and the two sides, with no tunnelling, diffusion or count of equivalent paths. Where two fragments meet, a constant is per site, and is to be multiplied by both coverages. The adsorbate's atoms vibrate harmonically on a rigid slab, with imaginary modes and those under 50 cm⁻¹ raised to that, which understates the entropy of what is loosely bound.", "°C": [200, 300, 400], "forward": {"rev-vdW-DF2_zero_point_change_to_the_top_eV": -0.07, "rev-vdW-DF2_prefactor_over_the_top_at_300_°C_per_s": "4.1e+12", "log10_rate_constant_per_s": {"rev-vdW-DF2": [2.7, 4.5, 5.7], "r²SCAN+rVV10": [1.7, 3.7, 5.0], "optB88-vdW": [3.7, 5.3, 6.4], "RPBE": [0.5, 2.7, 4.2], "range": [3.2, 2.6, 2.2], "range_without_RPBE": [2.0, 1.6, 1.4]}}, "backward": {"rev-vdW-DF2_zero_point_change_to_the_top_eV": -0.05, "rev-vdW-DF2_prefactor_over_the_top_at_300_°C_per_s": "6.1e+12", "log10_rate_constant_per_s": {"rev-vdW-DF2": [8.2, 9.0, 9.6], "r²SCAN+rVV10": [8.1, 9.0, 9.6], "optB88-vdW": [9.0, 9.7, 10.2], "RPBE": [7.6, 8.5, 9.2], "range": [1.4, 1.2, 1.0], "range_without_RPBE": [0.9, 0.7, 0.6]}}}, "in_rev-vdW-DF2": {"apart": {"IrCp(CO)*": "Ir to 2 Al and 2 Ir; C to 1 Ir", "Ir(CO)*": "Ir to 2 Al and 2 Ir", "(Cp)*": "C to 1 Ir (×3); C to 1 Al"}, "along_the_path": {"before": {"eV_against_the_top_on_the_structures_mesh": -0.59, "parting_Ir1–C10_Å": 2.19, "bonded": "Ir to 2 Al and 2 Ir; C to 1 Ir (×2)"}, "top": {"eV_against_the_top_on_the_structures_mesh": 0.0, "parting_Ir1–C10_Å": 2.77, "bonded": "Ir to 2 Al and 2 Ir; C to 1 Ir; C to 1 Al"}, "after": {"eV_against_the_top_on_the_structures_mesh": -0.54, "parting_Ir1–C10_Å": 3.56, "bonded": "Ir to 2 Al and 2 Ir; C to 1 Ir (×3); C to 1 Al"}}, "at_the_top": {"bonds_to_the_slab_Å": {"Ir1–Al(s)": [2.38, 2.4], "Ir1–Ir(s)": [2.75, 2.85], "C2–Ir(s)": [2.25], "C4–Al(s)": [2.52]}, "own_bonds_Å": {"C2–C4": 1.47, "C4–C6": 1.41, "C6–C8": 1.42, "C2–C10": 1.46, "C8–C10": 1.39, "Ir1–C12": 1.86, "C12–O13": 1.16}, "bader_charge_e": -1.3, "bader_charges_e": {"Ir1": -0.77, "C2": -0.1, "C4": -0.2, "C6": -0.14, "C8": -0.02, "C10": -0.08, "C12": 0.88, "O13": -1.13}, "work_function_eV": {"clean": 5.22, "with_it": 4.86}, "d_band_centre_of_the_bonded_atoms_when_clean_eV": -1.69, "largest_move_of_a_slab_atom_Å": 0.21, "wavenumbers_cm-1": "3i 47 64 87 92 110 125 132 152 209 273 436 460 503 555 593 709 724 758 794 802 832 872 941 987 1023 1052 1068 1217 1269 1324 1369 1425 1942 2933 2955 3031 3122 3138", "structure_Å": "Ir1 0.00 0.00 1.62; C2 3.48 1.51 2.06; H3 4.28 0.82 2.38; C4 3.75 2.95 2.11; H5 4.77 3.38 2.12; C6 2.60 3.61 2.60; H7 2.49 4.68 2.76; C8 1.65 2.61 2.97; H9 0.68 2.82 3.42; C10 2.17 1.35 2.68; H11 1.80 0.39 3.07; C12 -1.24 0.78 2.77; O13 -2.04 1.26 3.47; Al(s) -1.07 -1.41 0.01; Al(s) 0.90 1.34 -0.12; Ir(s) -1.80 1.21 -0.22; Ir(s) 1.63 -1.28 -0.18; Ir(s) 3.49 1.19 -0.17; Al(s) 2.54 3.72 0.03"}}, "run_times": ["a search for a fragment's poses with the learned potential PET-MAD (77 atoms): 595 s on 16 vCPUs (AMD EPYC).", "a search for a step's saddles with the learned potential PET-MAD (77 atoms): 3,802 s on 16 vCPUs (Intel Xeon).", "rev-vdW-DF2 search for a saddle and its ends in our DFT code, with the learned potential PET-MAD choosing the steps (77 atoms): 960 s on 16 vCPUs (AMD EPYC).", "rev-vdW-DF2 relaxation of a slab in our DFT code (64 atoms): 18 s on 16 vCPUs (AMD EPYC).", "rev-vdW-DF2 single point on a slab in our DFT code, with a search for lower electronic states, 3 runs (64 to 77 atoms): 13 to 191 s each on 16 vCPUs (AMD EPYC).", "r²SCAN+rVV10 single point on a slab in our DFT code, with a search for lower electronic states, 2 runs (64 to 77 atoms): 79 to 187 s each on 16 vCPUs (AMD EPYC, Intel Xeon).", "optB88-vdW single point on a slab in our DFT code, with a search for lower electronic states, 2 runs (64 to 77 atoms): 30 to 41 s each on 16 vCPUs (AMD EPYC).", "RPBE single point on a slab in our DFT code, with a search for lower electronic states, 2 runs (64 to 77 atoms): 19 to 44 s each on 16 vCPUs (AMD EPYC, Intel Xeon).", "searches for saddles and their ends with a learned potential, and not DFT (77 atoms): 8 s on one shared H100.", "rev-vdW-DF2 force constants of an adsorbate by finite differences in our DFT code, 3 runs (77 atoms): 249 to 938 s each on 16 vCPUs (AMD EPYC, Intel Xeon)."]}